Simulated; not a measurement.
{"formula": "MnFe3Co8Ga4", "space_group": "R-3m", "property": "relaxed structure and formation energy", "method": {"name": "r²SCAN", "program": "dft", "known_error": "On magnetic metals in our tests, it missed measured formation enthalpies by 0.08 eV per atom and volumes by 2% on average. Its competing phases and elements may have used any of our builds. Put on one zero, their energies agreed within 0.13 meV per atom in nine of ten, but about one magnetic run in fifty ended in another state."}, "notes": ["A learned potential took the relaxation's first steps, and DFT finished it. No distortion of lower symmetry was looked for, except any that an order of spins or orbitals brings, so the crystal may be unstable against one.", "The hull is built from a list of measured and predicted phases of these elements, in the same method. Most of those were relaxed by a learned potential and then loosely by DFT, which in a few left the potential's cell as it was.", "In our tests the cohesive energies of 22 transition metals missed by 0.4 eV per atom on average, and a compound carries its elements' errors in proportion.", "The states at the Fermi level are averaged over about 0.1 eV.", "A label such as Fe1 counts that element's sites, in the structure's order.", "Our list of phases has no other structure of this formula, so none was compared.", "r²SCAN puts the magnetic metals Cr, Fe and Co too low in energy beside many of their compounds, so one that has been made can seem unstable, most of all where that element is among its competing phases. In our tests, the formation energies of CoSb, Co₂P, Zr₂Co, HfCo₂, FeGe, FeSi and Cr₃Si lay about 0.1 to 0.2 eV per atom above measured ones, but those of Pt's alloys with Cr or Fe (CrPt₃, FePt, FePt₃ and Fe₃Pt) lay about as far below.", "r²SCAN can give a metal moments that are too large, or that the real one lacks, and can choose the wrong order."], "structure": {"cell": {"a": 4.011, "c": 39.306}, "sites": [["Mn", "3a", 0, 0, 0], ["Fe", "3b", 0, 0, 0.5], ["Fe", "6c", 0, 0, 0.25], ["Co", "6c", 0, 0, 0.0632], ["Co", "6c", 0, 0, 0.1874], ["Co", "6c", 0, 0, 0.3117], ["Co", "6c", 0, 0, 0.4375], ["Ga", "6c", 0, 0, 0.1251], ["Ga", "6c", 0, 0, 0.3744]], "relaxed_in": "r²SCAN", "before_relaxation": {"source": "a guess, made by putting other elements into another crystal's structure, and relaxing or resizing it with learned potentials", "space_group": "R-3m", "cell": {"a": 4.009, "c": 39.308}, "sites": [["Mn", "3a", 0, 0, 0], ["Fe", "3b", 0, 0, 0.5], ["Fe", "6c", 0, 0, 0.25], ["Co", "6c", 0, 0, 0.0634], ["Co", "6c", 0, 0, 0.1874], ["Co", "6c", 0, 0, 0.3117], ["Co", "6c", 0, 0, 0.4376], ["Ga", "6c", 0, 0, 0.1251], ["Ga", "6c", 0, 0, 0.3745]]}}, "values": {"formation_energy_eV_per_atom": -0.249, "energy_above_hull_meV_per_atom": 0, "cohesive_energy_eV_per_atom": 4.4, "band_gap_eV": 0.0, "states_at_fermi_level_per_eV_per_atom": 0.42, "unenhanced_sommerfeld_coefficient_mJ_per_K2_per_mol_of_atoms": 0.99, "density_g_per_cm3": 8.85, "volume_Å3_per_atom": 11.41, "magnetic_order": "ferromagnetic", "kind_of_order_is_decided_in_this_method": true, "net_moment_μB_per_formula_unit": 20.1, "dimensions_of_bonding": 3, "is_polar": false, "nearest_neighbours_Å": {"Fe–Co": 2.42, "Co–Ga": 2.43, "Mn–Co": 2.47}, "neighbours": {"Mn": "8 Co (6 at 2.47 and 2 at 2.48 Å) and 6 Ga at 2.82 Å", "Fe1 and Fe2": "8 Co at 2.42 to 2.46 Å and 6 Ga at 2.83 to 2.85 Å", "Co1": "4 Ga (1 at 2.43 and 3 at 2.47 Å), 3 Fe at 2.45 Å, 1 Mn at 2.48 Å and 6 Co (3 at 2.82 and 3 at 2.83 Å)", "Co2 and Co4": "4 Ga at 2.45 to 2.48 Å, 4 Fe at 2.46 Å and 6 Co at 2.82 to 2.84 Å", "Co3": "1 Fe at 2.42 Å, 4 Ga (3 at 2.44 and 1 at 2.46 Å), 3 Mn at 2.47 Å and 6 Co (3 at 2.83 and 3 at 2.87 Å)", "Ga1": "8 Co (1 at 2.43, 1 at 2.45 and 6 at 2.46 Å) and 6 Fe (3 at 2.83 and 3 at 2.84 Å)", "Ga2": "8 Co at 2.44 to 2.48 Å, 3 Mn at 2.82 Å and 3 Fe at 2.85 Å"}, "shortest_distances_of_other_pairs_Å": {"Ga–Ga": 3.97}, "lowest_mixture_of_other_formulas": [{"formula": "Co2FeGa", "space_group": "Fm-3m", "share_of_atoms": 0.5, "formation_energy_eV_per_atom": -0.252, "structure_is_from": "the Materials Project"}, {"formula": "MnFeCo4Ga2", "space_group": "R-3m", "share_of_atoms": 0.5, "formation_energy_eV_per_atom": -0.244, "structure_is_by_analogy": true}], "energy_above_that_mixture_meV_per_atom": -1}, "notes_on_the_results": {"notes": ["The formation energy is relative to antiferromagnetic δ-Mn (lower in r²SCAN than its usual form), ferromagnetic bcc Fe, ferromagnetic fcc Co (lower in r²SCAN than its usual form) and α-Ga.", "The relaxed crystal is itself among the listed phases, one built by analogy with a form of ScFe₃Co₈Ga₄."]}, "run_times": {"relaxation_and_ground_state": ["The learned potential PET-OMat, first guess at the structure, which DFT may not use (16 atoms): 8 s on 4 vCPUs (AMD EPYC).", "r²SCAN single point, 29 runs (16 atoms, spin-polarised): from 14 s (64 k-points) to 45 s (196 k-points, light settings) on 4 vCPUs (AMD EPYC), summing to 14 min.", "r²SCAN single point, 26 runs (spin-polarised): from 12 s (16 atoms, 400 k-points, light settings) to 1.9 min (64 atoms, 100 k-points, light settings) on 16 vCPUs (AMD EPYC), summing to 15 min.", "r²SCAN relaxation, 3 runs (spin-polarised): from 22 s (16 atoms, 256 k-points, 5 steps) to 3.0 min (32 atoms, 120 k-points, 7 steps) on 16 vCPUs (AMD EPYC), summing to 3.8 min.", "r²SCAN single point with band energies (16 atoms, 1,352 k-points, bands at 111 k-points, spin-polarised): 51 s on 16 vCPUs (AMD EPYC).", "Together these used 6.1 vCPU-hours."]}}